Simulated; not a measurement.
{"series": "Core levels after adsorption of EtOH on amorphous HfO₂", "what_changes": "how the surface is ended", "about": "These values are gathered from the members' own records, and the series may have further members that aren't given here. A pair of members is compared in the methods that have both. The methods disagree on it if two put it in opposite orders, each by more than any stated margin, and it's otherwise too close to tell if one is within that margin. Signs are counted likewise. A percentage is null where the mean size is within the margin. Agreement between methods doesn't show that they're right.", "quantities": [{"quantity": "O 1s binding energy from the clean face's vacuum level, in eV", "methods_and_checks": ["Plane-wave PAW DFT in VASP 6.6.1, as the difference of total energies with and without a core hole, corrected on a surface for the hole's periodic images. Each functional takes the same structure, which r²SCAN+rVV10 in our DFT code relaxed, mostly from a learned potential's proposal. Each element's binding energies are tied to one measured line, so the functionals' agreement on their size shows little, and it's their changes between members that test them. The runs have a frozen core, and on our test molecules r²SCAN's 2p shifts of Al, Si, P and S were on average 6 to 7% larger than all-electron PySCF's, by up to 0.6 eV, and some metals' were off by as large a share or more. A small shift whose initial- and final-state parts nearly cancel can be off by a larger one. A member with unlike atoms of an element gives the sort that its note names. Unless the quantity names an element, that atom can be of another element from one member to the next, as the one that binds comes first. Outside metals each face has its own zero, its vacuum level, so a change of binding energy between faces includes that of their potentials, and spectra wouldn't show it as it stands. Members can differ in their site and coverage, and their own records have the known errors."], "members": [{"member": "bare amorphous HfO₂", "note": "1s of O in EtOH, bonded to H and C, and to Hf of the surface; its sort is unchecked against measurements", "r²SCAN": 537.87, "HSE06": 537.87, "PBEsol": 537.92}, {"member": "amorphous HfO₂ with 6.7 F per nm²", "note": "1s of O in EtOH, bonded to H and C, and to Hf of the surface; its sort is unchecked against measurements", "r²SCAN": 539.25, "HSE06": 539.28, "PBEsol": 539.24}, {"member": "amorphous HfO₂ with 6.7 OH per nm²", "note": "1s of O in EtOH, bonded to H and C, and to Hf of the surface; its sort is unchecked against measurements", "r²SCAN": 538.05, "HSE06": 538.07, "PBEsol": 538.0}], "agreement": {"margin": 0.1, "all methods": {"on_each_member's_sign": {"agree": 3, "disagree": 0}, "on_each_pair's_order": {"agree": 2, "disagree": 0, "too_close_to_tell": 1}}, "HSE06 against r²SCAN": {"on_each_member's_sign": {"agree": 3, "disagree": 0}, "on_each_pair's_order": {"agree": 3, "disagree": 0}, "mean_difference": 0.0167, "mean_absolute_difference_as_percent_of_the_mean_size": 0.0, "mean_absolute_difference_in_changes_between_members_as_percent_of_their_mean_size": 2.2}, "PBEsol against r²SCAN": {"on_each_member's_sign": {"agree": 3, "disagree": 0}, "on_each_pair's_order": {"agree": 2, "disagree": 0, "too_close_to_tell": 1}, "mean_difference": -0.00333, "mean_absolute_difference_as_percent_of_the_mean_size": 0.0, "mean_absolute_difference_in_changes_between_members_as_percent_of_their_mean_size": 7.2}}}, {"quantity": "shift from free EtOH's O bonded to H and C, in eV", "methods_and_checks": ["Plane-wave PAW DFT in VASP 6.6.1, as the difference of total energies with and without a core hole, corrected on a surface for the hole's periodic images. Each functional takes the same structure, which r²SCAN+rVV10 in our DFT code relaxed, mostly from a learned potential's proposal. Each element's binding energies are tied to one measured line, so the functionals' agreement on their size shows little, and it's their changes between members that test them. The runs have a frozen core, and on our test molecules r²SCAN's 2p shifts of Al, Si, P and S were on average 6 to 7% larger than all-electron PySCF's, by up to 0.6 eV, and some metals' were off by as large a share or more. A small shift whose initial- and final-state parts nearly cancel can be off by a larger one. A member with unlike atoms of an element gives the sort that its note names. Unless the quantity names an element, that atom can be of another element from one member to the next, as the one that binds comes first. Outside metals each face has its own zero, its vacuum level, so a change of binding energy between faces includes that of their potentials, and spectra wouldn't show it as it stands. Members can differ in their site and coverage, and their own records have the known errors."], "members": [{"member": "bare amorphous HfO₂", "note": "1s of O in EtOH, bonded to H and C, and to Hf of the surface; counted from free EtOH's O bonded to H and C; its sort is unchecked against measurements", "r²SCAN": -0.9, "HSE06": -0.89, "PBEsol": -0.91}, {"member": "amorphous HfO₂ with 6.7 F per nm²", "note": "1s of O in EtOH, bonded to H and C, and to Hf of the surface; counted from free EtOH's O bonded to H and C; its sort is unchecked against measurements", "r²SCAN": 0.48, "HSE06": 0.51, "PBEsol": 0.41}, {"member": "amorphous HfO₂ with 6.7 OH per nm²", "note": "1s of O in EtOH, bonded to H and C, and to Hf of the surface; counted from free EtOH's O bonded to H and C; its sort is unchecked against measurements", "r²SCAN": -0.71, "HSE06": -0.69, "PBEsol": -0.83}], "agreement": {"margin": 0.1, "all methods": {"on_each_member's_sign": {"agree": 3, "disagree": 0}, "on_each_pair's_order": {"agree": 2, "disagree": 0, "too_close_to_tell": 1}}, "HSE06 against r²SCAN": {"on_each_member's_sign": {"agree": 3, "disagree": 0}, "on_each_pair's_order": {"agree": 3, "disagree": 0}, "mean_difference": 0.02, "mean_absolute_difference_as_percent_of_the_mean_size": 2.9, "mean_absolute_difference_in_changes_between_members_as_percent_of_their_mean_size": 1.4}, "PBEsol against r²SCAN": {"on_each_member's_sign": {"agree": 3, "disagree": 0}, "on_each_pair's_order": {"agree": 2, "disagree": 0, "too_close_to_tell": 1}, "mean_difference": -0.0667, "mean_absolute_difference_as_percent_of_the_mean_size": 9.6, "mean_absolute_difference_in_changes_between_members_as_percent_of_their_mean_size": 8.0}}}, {"quantity": "C 1s binding energy from the clean face's vacuum level, in eV", "methods_and_checks": ["Plane-wave PAW DFT in VASP 6.6.1, as the difference of total energies with and without a core hole, corrected on a surface for the hole's periodic images. Each functional takes the same structure, which r²SCAN+rVV10 in our DFT code relaxed, mostly from a learned potential's proposal. Each element's binding energies are tied to one measured line, so the functionals' agreement on their size shows little, and it's their changes between members that test them. The runs have a frozen core, and on our test molecules r²SCAN's 2p shifts of Al, Si, P and S were on average 6 to 7% larger than all-electron PySCF's, by up to 0.6 eV, and some metals' were off by as large a share or more. A small shift whose initial- and final-state parts nearly cancel can be off by a larger one. A member with unlike atoms of an element gives the sort that its note names. Unless the quantity names an element, that atom can be of another element from one member to the next, as the one that binds comes first. Outside metals each face has its own zero, its vacuum level, so a change of binding energy between faces includes that of their potentials, and spectra wouldn't show it as it stands. Members can differ in their site and coverage, and their own records have the known errors."], "members": [{"member": "bare amorphous HfO₂", "note": "1s of C in EtOH, bonded to 2 H, O and C; its sort is unchecked against measurements", "r²SCAN": 291.95, "HSE06": 292.01, "PBEsol": 291.89}, {"member": "amorphous HfO₂ with 6.7 F per nm²", "note": "1s of C in EtOH, bonded to 2 H, O and C; its sort is unchecked against measurements", "r²SCAN": 292.56, "HSE06": 292.64, "PBEsol": 292.5}, {"member": "amorphous HfO₂ with 6.7 OH per nm²", "note": "1s of C in EtOH, bonded to 2 H, O and C; its sort is unchecked against measurements", "r²SCAN": 291.41, "HSE06": 291.48, "PBEsol": 291.29}], "agreement": {"margin": 0.1, "all methods": {"on_each_member's_sign": {"agree": 3, "disagree": 0}, "on_each_pair's_order": {"agree": 3, "disagree": 0}}, "HSE06 against r²SCAN": {"on_each_member's_sign": {"agree": 3, "disagree": 0}, "on_each_pair's_order": {"agree": 3, "disagree": 0}, "mean_difference": 0.07, "mean_absolute_difference_as_percent_of_the_mean_size": 0.0, "mean_absolute_difference_in_changes_between_members_as_percent_of_their_mean_size": 1.7}, "PBEsol against r²SCAN": {"on_each_member's_sign": {"agree": 3, "disagree": 0}, "on_each_pair's_order": {"agree": 3, "disagree": 0}, "mean_difference": -0.08, "mean_absolute_difference_as_percent_of_the_mean_size": 0.0, "mean_absolute_difference_in_changes_between_members_as_percent_of_their_mean_size": 5.2}}}, {"quantity": "shift from free EtOH's C bonded to 2 H, O and C, in eV", "methods_and_checks": ["Plane-wave PAW DFT in VASP 6.6.1, as the difference of total energies with and without a core hole, corrected on a surface for the hole's periodic images. Each functional takes the same structure, which r²SCAN+rVV10 in our DFT code relaxed, mostly from a learned potential's proposal. Each element's binding energies are tied to one measured line, so the functionals' agreement on their size shows little, and it's their changes between members that test them. The runs have a frozen core, and on our test molecules r²SCAN's 2p shifts of Al, Si, P and S were on average 6 to 7% larger than all-electron PySCF's, by up to 0.6 eV, and some metals' were off by as large a share or more. A small shift whose initial- and final-state parts nearly cancel can be off by a larger one. A member with unlike atoms of an element gives the sort that its note names. Unless the quantity names an element, that atom can be of another element from one member to the next, as the one that binds comes first. Outside metals each face has its own zero, its vacuum level, so a change of binding energy between faces includes that of their potentials, and spectra wouldn't show it as it stands. Members can differ in their site and coverage, and their own records have the known errors."], "members": [{"member": "bare amorphous HfO₂", "note": "1s of C in EtOH, bonded to 2 H, O and C; counted from free EtOH's C bonded to 2 H, O and C; its sort is unchecked against measurements", "r²SCAN": -0.39, "HSE06": -0.37, "PBEsol": -0.46}, {"member": "amorphous HfO₂ with 6.7 F per nm²", "note": "1s of C in EtOH, bonded to 2 H, O and C; counted from free EtOH's C bonded to 2 H, O and C; its sort is unchecked against measurements", "r²SCAN": 0.22, "HSE06": 0.26, "PBEsol": 0.15}, {"member": "amorphous HfO₂ with 6.7 OH per nm²", "note": "1s of C in EtOH, bonded to 2 H, O and C; counted from free EtOH's C bonded to 2 H, O and C; its sort is unchecked against measurements", "r²SCAN": -0.93, "HSE06": -0.89, "PBEsol": -1.06}], "agreement": {"margin": 0.1, "all methods": {"on_each_member's_sign": {"agree": 3, "disagree": 0}, "on_each_pair's_order": {"agree": 3, "disagree": 0}}, "HSE06 against r²SCAN": {"on_each_member's_sign": {"agree": 3, "disagree": 0}, "on_each_pair's_order": {"agree": 3, "disagree": 0}, "mean_difference": 0.0333, "mean_absolute_difference_as_percent_of_the_mean_size": 6.5, "mean_absolute_difference_in_changes_between_members_as_percent_of_their_mean_size": 1.7}, "PBEsol against r²SCAN": {"on_each_member's_sign": {"agree": 3, "disagree": 0}, "on_each_pair's_order": {"agree": 3, "disagree": 0}, "mean_difference": -0.09, "mean_absolute_difference_as_percent_of_the_mean_size": 17.5, "mean_absolute_difference_in_changes_between_members_as_percent_of_their_mean_size": 5.2}}}, {"quantity": "shift from free EtOH's C bonded to 3 H and C, in eV", "methods_and_checks": ["Plane-wave PAW DFT in VASP 6.6.1, as the difference of total energies with and without a core hole, corrected on a surface for the hole's periodic images. Each functional takes the same structure, which r²SCAN+rVV10 in our DFT code relaxed, mostly from a learned potential's proposal. Each element's binding energies are tied to one measured line, so the functionals' agreement on their size shows little, and it's their changes between members that test them. The runs have a frozen core, and on our test molecules r²SCAN's 2p shifts of Al, Si, P and S were on average 6 to 7% larger than all-electron PySCF's, by up to 0.6 eV, and some metals' were off by as large a share or more. A small shift whose initial- and final-state parts nearly cancel can be off by a larger one. A member with unlike atoms of an element gives the sort that its note names. Unless the quantity names an element, that atom can be of another element from one member to the next, as the one that binds comes first. Outside metals each face has its own zero, its vacuum level, so a change of binding energy between faces includes that of their potentials, and spectra wouldn't show it as it stands. Members can differ in their site and coverage, and their own records have the known errors."], "members": [{"member": "bare amorphous HfO₂", "note": "1s of C in EtOH, bonded to 3 H and C; counted from free EtOH's C bonded to 3 H and C; its sort is unchecked against measurements", "r²SCAN": -0.14, "HSE06": -0.12, "PBEsol": -0.22}, {"member": "amorphous HfO₂ with 6.7 F per nm²", "note": "1s of C in EtOH, bonded to 3 H and C; counted from free EtOH's C bonded to 3 H and C; its sort is unchecked against measurements", "r²SCAN": 0.11, "HSE06": 0.13, "PBEsol": 0.04}, {"member": "amorphous HfO₂ with 6.7 OH per nm²", "note": "1s of C in EtOH, bonded to 3 H and C; counted from free EtOH's C bonded to 3 H and C; its sort is unchecked against measurements", "r²SCAN": -1.03, "HSE06": -1.01, "PBEsol": -1.13}], "agreement": {"margin": 0.1, "all methods": {"on_each_member's_sign": {"agree": 2, "disagree": 0, "too_close_to_tell": 1}, "on_each_pair's_order": {"agree": 3, "disagree": 0}}, "HSE06 against r²SCAN": {"on_each_member's_sign": {"agree": 3, "disagree": 0}, "on_each_pair's_order": {"agree": 3, "disagree": 0}, "mean_difference": 0.02, "mean_absolute_difference_as_percent_of_the_mean_size": 4.7, "mean_absolute_difference_in_changes_between_members_as_percent_of_their_mean_size": 0.0}, "PBEsol against r²SCAN": {"on_each_member's_sign": {"agree": 2, "disagree": 0, "too_close_to_tell": 1}, "on_each_pair's_order": {"agree": 3, "disagree": 0}, "mean_difference": -0.0833, "mean_absolute_difference_as_percent_of_the_mean_size": 19.5, "mean_absolute_difference_in_changes_between_members_as_percent_of_their_mean_size": 2.6}}}, {"quantity": "shift from the substrate's own line, of a surface atom that the species has changed, in eV", "methods_and_checks": ["Plane-wave PAW DFT in VASP 6.6.1, as the difference of total energies with and without a core hole, corrected on a surface for the hole's periodic images. Each functional takes the same structure, which r²SCAN+rVV10 in our DFT code relaxed, mostly from a learned potential's proposal. Each element's binding energies are tied to one measured line, so the functionals' agreement on their size shows little, and it's their changes between members that test them. The runs have a frozen core, and on our test molecules r²SCAN's 2p shifts of Al, Si, P and S were on average 6 to 7% larger than all-electron PySCF's, by up to 0.6 eV, and some metals' were off by as large a share or more. A small shift whose initial- and final-state parts nearly cancel can be off by a larger one. A member with unlike atoms of an element gives the sort that its note names. Unless the quantity names an element, that atom can be of another element from one member to the next, as the one that binds comes first. Outside metals each face has its own zero, its vacuum level, so a change of binding energy between faces includes that of their potentials, and spectra wouldn't show it as it stands. Members can differ in their site and coverage, and their own records have the known errors."], "members": [{"member": "bare amorphous HfO₂", "note": "4f7/2 of surface Hf bonded to 5 O, and to O of the species; its sort is unchecked against measurements", "r²SCAN": 0.12, "HSE06": 0.12, "PBEsol": 0.1}, {"member": "amorphous HfO₂ with 6.7 F per nm²", "note": "4f7/2 of surface Hf bonded to 3 O and 3 F, and to O of the species; its sort is unchecked against measurements", "r²SCAN": 0.68, "HSE06": 0.71, "PBEsol": 0.63}, {"member": "amorphous HfO₂ with 6.7 OH per nm²", "note": "4f7/2 of surface Hf bonded to 6 O, and to O of the species; its sort is unchecked against measurements", "r²SCAN": 0.28, "HSE06": 0.3, "PBEsol": 0.26}], "agreement": {"margin": 0.1, "all methods": {"on_each_member's_sign": {"agree": 2, "disagree": 0, "too_close_to_tell": 1}, "on_each_pair's_order": {"agree": 3, "disagree": 0}}, "HSE06 against r²SCAN": {"on_each_member's_sign": {"agree": 3, "disagree": 0}, "on_each_pair's_order": {"agree": 3, "disagree": 0}, "mean_difference": 0.0167, "mean_absolute_difference_as_percent_of_the_mean_size": 4.6, "mean_absolute_difference_in_changes_between_members_as_percent_of_their_mean_size": 5.4}, "PBEsol against r²SCAN": {"on_each_member's_sign": {"agree": 2, "disagree": 0, "too_close_to_tell": 1}, "on_each_pair's_order": {"agree": 3, "disagree": 0}, "mean_difference": -0.03, "mean_absolute_difference_as_percent_of_the_mean_size": 8.3, "mean_absolute_difference_in_changes_between_members_as_percent_of_their_mean_size": 5.4}}}]}